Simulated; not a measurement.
{"formula": "Rb2GeSb2", "space_group": "Ibam", "property": "Bader charges", "method": {"name": "r²SCAN+rVV10, with Bader's analysis of the density", "program": "our DFT code", "known_error": "In our tests on over 100 crystals, our DFT code's and VASP's mean charges of an element differed by 0.01 e in the median, and by about 0.3 e at most, in perchlorates, where our DFT code's match a calculation with all the electrons."}, "notes": ["A Bader charge is not an oxidation state: in a salt it's usually smaller, and in an alloy it also counts how the atoms share the space.", "Our own script averages the atoms' charges, and gives any maximum of the density on a bond between two like atoms of a non-metal or metalloid to those atoms.", "The values leave out spin–orbit coupling.", "The remaining notes are on the crystal's structure and ground state.", "Without spin–orbit coupling, a narrow gap in r²SCAN+rVV10 of a compound of Sb, Te, Hg or Tl can be too wide as well as too narrow."], "structure": {"cell": {"a": 7.592, "b": 14.602, "c": 7.119}, "sites": [["Rb", "8j", 0.1698, 0.3615, 0], ["Ge", "4a", 0, 0, 0.25], ["Sb", "8j", 0.1669, 0.1053, 0]], "relaxed_in": "r²SCAN+rVV10", "starting_structure": "a calculated one from the Alexandria database"}, "values": {"mean_charges_e": {"Rb": 0.76, "Ge": -0.07, "Sb": -0.72}, "mean_basin_volumes_Å3": {"Rb": 32.6, "Ge": 22.7, "Sb": 54.7}}, "ground_state": {"method": "r²SCAN+rVV10", "program": "our DFT code", "energy_above_hull_meV_per_atom": 46, "magnetic_order": "none"}, "run_times": {"this_property": ["Our DFT code, r²SCAN+rVV10 single point with Bader charges (10 atoms, 96 k-points): 47 s on 4 vCPUs (Intel Xeon)."]}}